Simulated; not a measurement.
{"formula": "Ca2YZn3", "space_group": "Cmmm", "property": "relaxed structure and formation energy", "method": {"name": "r²SCAN", "program": "dft", "known_error": "On alloys and other crystals with few anions or none in our tests, it missed measured formation enthalpies by 0.05 eV per atom and volumes by 1.5% on average. Its competing phases and elements may have used any of our builds. Put on one zero, their energies agreed within 0.13 meV per atom in nine of ten, but about one magnetic run in fifty ended in another state."}, "notes": ["A learned potential took the relaxation's first steps, and DFT finished it. No distortion of lower symmetry was looked for, except any that an order of spins or orbitals brings, so the crystal may be unstable against one.", "The hull is built from a list of measured and predicted phases of these elements, in the same method. Most of those were relaxed by a learned potential and then loosely by DFT, which in a few left the potential's cell as it was.", "In our tests the cohesive energies of 22 transition metals missed by 0.4 eV per atom on average, and a compound carries its elements' errors in proportion.", "The states at the Fermi level are averaged over about 0.1 eV.", "A label such as Ca1 counts that element's sites, in the structure's order.", "The formation energy is relative to fcc Ca, hcp Y (ferromagnetic in r²SCAN, unlike the real metal; the moments lower that metal by about 40 meV per Y atom) and hcp Zn.", "Our list of phases has no other structure of this formula, so none was compared."], "structure": {"cell": {"a": 5.125, "b": 15.367, "c": 7.218}, "sites": [["Ca", "2a", 0, 0, 0], ["Ca", "2d", 0, 0, 0.5], ["Ca", "4i", 0, 0.3334, 0], ["Y", "4j", 0, 0.3351, 0.5], ["Zn", "4l", 0, 0.5, 0.2602], ["Zn", "8n", 0, 0.17, 0.2683]], "relaxed_in": "r²SCAN", "before_relaxation": {"source": "a calculated one from the Alexandria database", "space_group": "Cmmm", "cell": {"a": 5.164, "b": 15.387, "c": 7.293}, "sites": [["Ca", "2a", 0, 0, 0], ["Ca", "2d", 0, 0, 0.5], ["Ca", "4i", 0, 0.3336, 0], ["Y", "4j", 0, 0.3343, 0.5], ["Zn", "4l", 0, 0.5, 0.2614], ["Zn", "8n", 0, 0.1697, 0.2653]]}}, "values": {"formation_energy_eV_per_atom": -0.29, "energy_above_hull_meV_per_atom": 22, "cohesive_energy_eV_per_atom": 2.41, "band_gap_eV": 0.0, "states_at_fermi_level_per_eV_per_atom": 0.57, "unenhanced_sommerfeld_coefficient_mJ_per_K2_per_mol_of_atoms": 1.34, "density_g_per_cm3": 4.27, "volume_Å3_per_atom": 23.69, "magnetic_order": "none", "dimensions_of_bonding": 3, "is_polar": false, "nearest_neighbours_Å": {"Y–Zn": 3.04, "Ca–Zn": 3.09}, "neighbours": {"Ca1": "8 Zn (4 at 3.18 and 4 at 3.25 Å) and 6 Ca (2 at 3.61 and 4 at 3.62 Å)", "Ca2": "8 Zn (4 at 3.09 and 4 at 3.10 Å), 4 Y at 3.60 Å and 2 Ca at 3.61 Å", "Ca3": "8 Zn (4 at 3.17 and 4 at 3.21 Å), 2 Y at 3.61 Å and 4 Ca (2 at 3.62 and 2 at 3.63 Å)", "Y": "8 Zn (2 at 3.04, 4 at 3.06 and 2 at 3.07 Å), 4 Ca (2 at 3.60 and 2 at 3.61 Å) and 2 Y at 3.66 Å", "Zn1": "2 Y at 3.07 Å and 6 Ca (2 at 3.09, 2 at 3.17 and 2 at 3.18 Å)", "Zn2": "3 Y (1 at 3.04 and 2 at 3.06 Å) and 5 Ca at 3.10 to 3.25 Å"}, "shortest_distances_of_other_pairs_Å": {"Zn–Zn": 3.35}, "lowest_mixture_of_other_formulas": [{"formula": "Ca2Zn", "space_group": "I4/mmm", "share_of_atoms": 0.5, "formation_energy_eV_per_atom": -0.171, "structure_is_by_analogy": true}, {"formula": "YZn2", "space_group": "Imma", "share_of_atoms": 0.5, "formation_energy_eV_per_atom": -0.453, "structure_is_by_analogy": true}], "energy_above_that_mixture_meV_per_atom": 22}, "notes_on_the_results": {"notes": ["The relaxed crystal is itself among the listed phases, one from Alexandria.", "No lower state came from starting with parallel spins."]}, "run_times": {"relaxation_and_ground_state": ["The learned potential PET-MAD, first guess at the structure, which DFT may not use (12 atoms): 11 s on 4 vCPUs (Intel Xeon).", "r²SCAN single point, 2 runs (12 atoms): 15 s (144 k-points, light settings) and 32 s (48 k-points, spin-polarised) on 4 vCPUs (Intel Xeon).", "r²SCAN single point, 3 runs (12 atoms): from 5 s to 11 s (both of those: 144 k-points, spin-polarised, light settings) on 16 vCPUs, summing to 21 s.", "r²SCAN relaxation, 2 runs (12 atoms): 20 s (320 k-points, 4 steps) and 21 s (144 k-points, 5 steps) on 16 vCPUs (Intel Xeon).", "r²SCAN single point with band energies (12 atoms, 160 k-points, bands at 152 k-points): 32 s on 16 vCPUs (Intel Xeon).", "Together these used 29 vCPU-minutes."]}}